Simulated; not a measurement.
{"formula": "TlNpMoO6", "space_group": "P-31c", "property": "a calculation that gave no result", "of": {"calculation": "a fit to the energies of spin orders", "settings": {"transition": "Curie"}}, "method": {"name": "a fit to the energies of spin orders, for the crystal as relaxed in r²SCAN+U (U = 1 eV on Np and 2.7 eV on Mo)", "program": "The DFT code for the ground state"}, "notes": ["The remaining notes are on the crystal's structure and ground state.", "The ground state's moments on neptunium are the spins alone, without the orbital moments that spin–orbit coupling brings. The real moments on neptunium, and their order, may be quite different, or they may vanish.", "The gap in r²SCAN+U may be too narrow, but a U on Mo or W can also open a gap in a crystal that is really a metal.", "r²SCAN+U can choose the wrong magnetic order, or give one to a crystal that really has none."], "caution": "The crystal's structure or ground state is in some doubt; see the notes after the results.", "structure": {"cell": {"a": 5.489, "c": 11.968}, "sites": [["Tl", "2b", 0, 0, 0], ["Np", "2c", "1/3", "2/3", 0.25], ["Mo", "2d", "2/3", "1/3", 0.25], ["O", "12i", 0.015, 0.3898, 0.6603]], "relaxed_in": "r²SCAN+U (U = 1 eV on Np and 2.7 eV on Mo)", "starting_structure": "a calculated one from the Alexandria database"}, "ground_state": {"method": "r²SCAN+U", "program": "dft", "energy_above_hull_meV_per_atom": 153, "magnetic_order": "ferromagnetic", "kind_of_order_is_decided_in_this_method": false}, "notes_on_the_results": {"notes": ["The calculation in r²SCAN+U (U = 1 eV on Np and 2.7 eV on Mo) gave no ordering temperature. The couplings were to be fitted to the energies of collinear orders. 12 runs were made, in cells of up to 36 atoms, of which 4 are left out, for moments that changed their sizes or directions. The k-meshes have 36 to 75 points. That leaves too few to fix the couplings, so there are no values. Spins that turn over or change size with their order don't follow a Heisenberg model.", "The remaining notes are on the crystal's structure and ground state.", "The magnetic order is undecided, since the lowest states are too close to rank with confidence.", "The gap depends on the order: in r²SCAN+U and on the same k-points, another state, with opposed spins and no net moment, has a gap that is 0.12 eV wider."]}, "run_times": {"this_calculation": ["r²SCAN+U single point, 7 runs (18 atoms, 75 k-points, spin-polarised): 61 s to 2.0 min each on 4 vCPUs (Intel Xeon), summing to 11 min.", "r²SCAN+U single point, 9 runs (36 atoms, 36 k-points, spin-polarised): 57 s to 1.9 min each on 16 vCPUs (Intel Xeon), summing to 12 min.", "Together these used 4.0 vCPU-hours."]}}